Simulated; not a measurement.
{"formula": "Y3Ga5SiO14", "space_group": "P3", "property": "band gap under pressure", "method": {"name": "r²SCAN, from cells of slightly less and more volume with the shape and atoms relaxed, at 0 K", "program": "dft", "known_error": "In our tests of r²SCAN on nine mostly stiff crystals without moments, the gap's dE/d ln V was on average 1.0 eV from the measured one and its dE/dP 7 meV per GPa, though a soft crystal's error per GPa can be many times that."}, "notes": ["The remaining notes are on the crystal's structure and ground state.", "The gap in r²SCAN is typically 20 to 30% too narrow, by our tests."], "caution": "Some of these results are doubtful; see the notes after them.", "values": {"gap_slope_with_pressure_meV_per_GPa": null, "gap_slope_with_log_volume_eV": null, "least_direct_gap_slope_with_log_volume_eV": -5.74, "hydrostatic_bulk_modulus_GPa": 142}, "structure": {"cell": {"a": 7.932, "c": 5.017}, "sites": [["Y", "3d", 0.3152, 0.072, 0], ["Ga", "1a", 0, 0, 0.4573], ["Ga", "1b", "1/3", "2/3", 0.9866], ["Ga", "3d", 0.0937, 0.6643, 0.4845], ["Si", "1c", "2/3", "1/3", 0.5403], ["O", "1a", 0, 0, 0.8141], ["O", "1c", "2/3", "1/3", 0.2181], ["O", "3d", 0.0203, 0.8107, 0.2717], ["O", "3d", 0.1075, 0.5119, 0.2258], ["O", "3d", 0.182, 0.4397, 0.7463], ["O", "3d", 0.4704, 0.3191, 0.6747]], "relaxed_in": "r²SCAN", "starting_structure": "a guess, made by putting other elements into another crystal's structure, and relaxing or resizing it with learned potentials"}, "ground_state": {"method": "r²SCAN", "program": "dft", "energy_above_hull_meV_per_atom": 56, "band_gap_eV": 4.4, "magnetic_order": "none"}, "notes_on_the_results": {"notes": ["With 2% less and more volume (steps of 0.02 in ln V), and the shape and atoms relaxed, the pressure changes by +2.94 and −2.76 GPa, which is a bulk modulus of 142 GPa. Each 1% of volume changes a by 0.41% and c by 0.19%.", "The r²SCAN gap changes by +101 meV when squeezed and by −114 meV when stretched. Those make no single slope. The squeezed side alone gives a dE/d ln V of −5.06 eV and the stretched side −5.71, and neither counts as a result.", "The least direct gap changes by +113 meV when squeezed and by −117 meV when stretched, so its dE/d ln V is −5.74 eV and its dE/dP is 40.3 meV per GPa."]}, "run_times": {"this_property": ["r²SCAN relaxation in a fixed cell, 5 runs (23 atoms, 162 k-points): from 18 s (2 steps) to 39 s (6 steps) on 16 vCPUs (AMD EPYC), summing to 2.3 min.", "r²SCAN single point with band energies, 3 runs (23 atoms, 36 k-points, bands at 17 k-points): 18 to 20 s each on 4 vCPUs (AMD EPYC), summing to 57 s.", "Together these used 41 vCPU-minutes."]}}